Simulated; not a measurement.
{"formula": "Ce4Tm11S22", "space_group": "C2/m", "property": "surface energy and work function", "of": {"face": "(1 0 0)", "terminations": ["S, with Tm at 0.50 Å and S at 1.17 Å beneath it as cut", "S, with Tm at 0.43 Å beneath it as cut"]}, "method": {"name": "r²SCAN on a slab", "program": "our DFT code", "known_error": "In our r²SCAN tests on four faces of Fe and Ni, work functions were 0.25 to 1.0 eV too low, and Fe's mean surface energy matched measurement; other magnets' are untested."}, "notes": ["Its f electrons can settle in other orbitals than the crystal's, which isn't checked directly. In our tests that moved a metal's surface energy by about 0.1 J/m², and made an oxide's far too high.", "The surface stress is rough: in our test on one face of a metal, it went from 0.8 to 1.9 N/m with the mesh and the thickness.", "The moments are sizes, for each element's outermost atoms, however deep those lie. Each is within a sphere whose radius is about 0.4 of its atom's shortest bond, so a change in that bond at the face changes the value by that alone.", "The cut breaks 9.0 Tm–S (2.68 to 2.85 Å) and 4.5 Ce–S (2.97 to 2.99 Å) bonds per nm², for the two new faces together.", "The slab's two sides differ, so its energy and stress are their means, and any pair of numbers is in the order of the terminations.", "The slab is bare and stoichiometric. A learned potential (PET-OMat) chose its cut and starting positions, from which r²SCAN relaxed it, with its middle held. A reconstruction may have been missed, and no other thickness was tried.", "The remaining notes are on the crystal's structure and ground state.", "Tm is calculated as trivalent, with its 4f electrons held in the core, so their moment and levels are left out. Its PAW file is pslibrary's, regenerated with an added f projector that was set by agreement with VASP.", "r²SCAN leaves the 4f electron of trivalent Ce at the Fermi level, which can make an insulator a metal. A partly filled 4f shell has several states in r²SCAN, and a calculation can end in one that is up to 0.1 eV per atom above the lowest.", "r²SCAN can give a metal moments that are too large, or that the real one lacks, and can choose the wrong order."], "caution": "Some of these results are doubtful; see the notes after them.", "structure": {"cell": {"a": 38.855, "b": 3.922, "c": 11.272, "beta": 91.44}, "sites": [["Ce", "4i", 0.1048, 0, 0.0123], ["Ce", "4i", 0.3671, 0, 0.3492], ["Tm", "2a", 0, 0, 0], ["Tm", "4i", 0.0699, 0, 0.3608], ["Tm", "4i", 0.2027, 0, 0.9416], ["Tm", "4i", 0.2637, 0, 0.3525], ["Tm", "4i", 0.3421, 0, 0.6994], ["Tm", "4i", 0.4619, 0, 0.2698], ["S", "4i", 0.008, 0, 0.2403], ["S", "4i", 0.0872, 0, 0.753], ["S", "4i", 0.1351, 0, 0.4504], ["S", "4i", 0.1691, 0, 0.1514], ["S", "4i", 0.1897, 0, 0.6907], ["S", "4i", 0.255, 0, 0.1197], ["S", "4i", 0.2802, 0, 0.5901], ["S", "4i", 0.3497, 0, 0.092], ["S", "4i", 0.407, 0, 0.7862], ["S", "4i", 0.4442, 0, 0.4927], ["S", "4i", 0.4537, 0, 0.0307]], "relaxed_in": "r²SCAN", "starting_structure": "a calculated one from the Materials Project", "slab": {"atoms": 74, "thickness_A": 19.4, "surface_cell": {"a": 7.84, "b": 11.27, "gamma": 89.9}}}, "values": {"mean_surface_energy_J_per_m2": 0.89, "work_function_eV": [3.8, 3.75], "mean_tensile_surface_stress_averaged_over_directions_N_per_m": -0.2, "outer_atoms_move_out_from_slab_middle_A": [{"S": 0.04}, {"S": 0.15}], "moment_within_spheres_of_topmost_atoms_μB": [{"Ce": 1.02}, {"Ce": 1.08}], "their_moment_within_spheres_in_the_crystal_μB": [{"Ce": 1.02}, {"Ce": 1.02}]}, "ground_state": {"method": "r²SCAN", "program": "our DFT code", "energy_above_hull_meV_per_atom": 0, "magnetic_order_without_the_4f_moments_of_Tm": "antiferromagnetic", "kind_of_order_is_decided_in_this_method": false}, "notes_on_the_results": {"notes": ["Those differ slightly, which adds to the error of any difference between the runs, and can by itself fail a check.", "The slab was started in the crystal's magnetic order, and no other was tried, but the spins of some Ce atoms near a face turned over.", "Another cut of this face gives 0.97 J/m², as the mean of its two sides.", "The remaining notes are on the crystal's structure and ground state.", "The magnetic order is undecided, since the lowest states are too close to rank with confidence.", "The ground state's Fermi level lies about 0.8 eV above a gap of about 0.9 eV, with 5 electrons between them for every 37 atoms."]}, "run_times": {"this_property": ["The learned potential PET-OMat, first guess at the structure, which DFT may not use (74 atoms): 9 s on 4 vCPUs (AMD EPYC).", "The learned potential PET-OMat, screening and relaxations of candidate slabs, 6 runs: from 10 s (at most 96 atoms) to 14 min (at most 172 atoms, 9 faces) on 16 vCPUs, summing to 23 min.", "Our DFT code, r²SCAN relaxation in a fixed cell, 4 runs (74 atoms, spin-polarised, cell with vacuum): from 6.3 min (10 k-points, 4 steps) to 32 min (20 k-points, 6 steps) on 16 vCPUs, summing to 69 min.", "Our DFT code, r²SCAN relaxation in a fixed cell (148 atoms, 10 k-points, spin-polarised, cell with vacuum, 6 steps): 16 min on 32 vCPUs (AMD EPYC).", "Our DFT code, r²SCAN single point, 6 runs (spin-polarised): from 7.4 min (74 atoms, 21 k-points, cell with vacuum) to 40 min (148 atoms, 21 k-points, cell with vacuum) on 32 vCPUs (Intel Xeon), summing to 2.0 h.", "Our DFT code, r²SCAN single point, 3 runs (74 atoms, spin-polarised, cell with vacuum): from 7.1 min (21 k-points) to 16 min (35 k-points) on 16 vCPUs, summing to 38 min.", "Our DFT code, r²SCAN relaxation in a fixed cell, with its SCF unconverged (74 atoms, 20 k-points, spin-polarised, cell with vacuum): 64 min on 16 vCPUs (AMD EPYC).", "Our DFT code, r²SCAN relaxation in a fixed cell (74 atoms, 20 k-points, spin-polarised, cell with vacuum, 6 steps): 3.4 h on 32 vCPUs (AMD EPYC).", "Together these used 234 vCPU-hours.", "These runs were for 6 cuts of its faces together."]}}